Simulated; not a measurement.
{"formula": "Rh3SBr7", "space_group": "P3m1", "property": "spin–orbit splittings at the band edges", "method": {"name": "r²SCAN with spin–orbit coupling", "program": "dft", "known_error": "In our tests on 11 semiconductors with no atom heavier than tellurium, r²SCAN's split-off energies were typically 5% under the measured ones (in Carrier and Wei, arXiv:cond-mat/0403409), while its gaps are usually too narrow, and its spin splittings have had only one test against measurement (Sakano et al., arXiv:1205.3005)."}, "notes": ["The bands, and so the gap, were made self-consistent with spin–orbit coupling, with no atom moved.", "The remaining notes are on the crystal's structure and ground state.", "In our tests on compounds of Rh, Ir, Pd, Pt or Au with oxygen or a halogen, the gap in r²SCAN+rVV10 was typically 30 to 50% narrower than HSE06's, which may itself be too wide."], "structure": {"cell": {"a": 7.21, "c": 5.887}, "sites": [["Rh", "3d", 0.1613, 0.8387, 0], ["S", "1a", 0, 0, 0.1906], ["Br", "1b", "1/3", "2/3", 0.7544], ["Br", "3d", 0.497, 0.503, 0.2336], ["Br", "3d", 0.8382, 0.1618, 0.7535]], "relaxed_in": "r²SCAN+rVV10", "starting_structure": "a calculated one, made by putting other elements into a structure from the Materials Project or the Crystallography Open Database and relaxing it with the learned potential PET-OMat"}, "values": {"r²SCAN_gap_without_the_coupling_eV": 1.2, "r²SCAN_gap_with_the_coupling_eV": 1.16, "valence_top_at": "K", "conduction_bottom_at": "K", "valence_spin_splitting_meV": 27, "conduction_spin_splitting_meV": 33}, "ground_state": {"method": "r²SCAN+rVV10", "program": "dft", "energy_above_hull_meV_per_atom": 25, "magnetic_order": "none"}, "notes_on_the_results": {"notes": ["Without the coupling, neither edge is a threefold level that lies clear of the other bands, so no split-off energy is given.", "Spins at the valence edge: the band's two branches lie 27 meV apart, with their spins along [0 0 1]. The edge is a valley away from the k-points at which time reversal makes them meet, so it has no linear coefficient. Of such points the band comes nearest to the edge at L, 63 meV lower, near which its branches part by 2αk, with α of 0.18 eV Å roughly along [1 0 3], 0.12 along [0 1 0], and next to nothing at right angles to both.", "Spins at the conduction edge: the band's two branches lie 33 meV apart, with their spins along [0 0 1]. The edge is a valley away from the k-points at which time reversal makes them meet, so it has no linear coefficient. Of such points the band comes nearest to the edge at M, 11 meV higher, near which its branches part by 2αk, with α of 0.08 eV Å along [0 1 0], under 0.05 along [2 1 0], and next to nothing at right angles to both."]}, "run_times": {"this_property": ["r²SCAN single point, 2 runs (11 atoms): 12 s (48 k-points) and 14 s (175 k-points) on 4 vCPUs (Intel Xeon).", "r²SCAN single point with band energies, 2 runs (11 atoms, 48 k-points): 18 s (bands at 56 k-points) and 25 s (bands at 59 k-points) on 4 vCPUs (Intel Xeon).", "r²SCAN+SOC single point with band energies (11 atoms, 48 k-points, with a search for the band edges over many further k-points): 18 s on 16 vCPUs (AMD EPYC).", "Together these used 9.4 vCPU-minutes."]}}